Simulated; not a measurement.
{"formula": "SnO2", "space_group": "P4_2/mnm", "property": "point defect", "of": {"defect": "W on Sn's site"}, "method": {"name": "r²SCAN supercell at one k-point, searched from several starting structures in PBEsol, relaxed in VASP, given its energies by single points in our DFT code, corrected for its size, and set against HSE06's band edges, with VASP's changes of energy in a larger supercell of 144 atoms", "program": "VASP 6.6.1 for the supercells' structures, with our DFT code for their energies, our DFT code for the band edges and the permittivity, and pydefect 0.10.1 for the correction", "known_error": "Twenty-nine levels of Ti to Cu, nearly all in tetrahedral semiconductors, were 0.2 eV from measured ones on average, but both in gaps of over 3.5 eV were 0.8 too high; formation energies were 0.5 eV off for Schottky and Frenkel pairs, nearly all in halides, and a like calculation of neutral oxygen vacancies was 0.8 eV off; those tests had no larger supercell and no 4d or 5d guest. All those tests but the oxygen vacancies' had VASP's energies for the supercells, and not our DFT code's. The cells weren't relaxed again in our DFT code, which would usually change the energies only slightly."}, "notes": ["Charges from +2 to 0 were calculated, in a supercell of 72 atoms whose images lie 9.5 Å apart. There, at one mean-value k-point, away from Γ, VASP relaxed eleven defect structures with PBEsol, and then, with r²SCAN, the best at each charge that the defect held. A relaxation stops, often at its first step in the second functional, once it is predicted to gain under 4 meV more in the first or 8 meV in the second, and that gain is counted. One that runs out of steps may have up to 50 meV left. The size correction (after Kumagai and Oba) uses a static permittivity of 9.6 to 11.9 by axis.", "Where W has a partly filled d or f shell, its levels are less sure, since r²SCAN misplaces such a shell.", "Each charge's spin was chosen at a k-point that splits degenerate levels, and in PBEsol unless another came close there, so a higher one may be the true one. Only the nearest neighbours are listed, so longer bonds may be left out. HSE06 often makes so wide a gap too narrow, by a few tenths of an eV or, in the widest, by over 2 eV, so levels may lie further from one edge or both than is given, and one just inside the true gap may be missed. The edges' error also passes into the formation energies of charged states, and of those with a shallow or localised carrier.", "Spin–orbit coupling is left out, though it is strong in the 5d shell of W, so any level or spin that involves that shell is less sure.", "The remaining notes are on the crystal's structure and ground state.", "The gap of an oxide of Zn, Cd, In or tetravalent Sn in r²SCAN is often half the real one."], "caution": "Some of these results are doubtful; see the notes after them.", "values": {"host_band_gap_eV": 2.84, "stable_charges": [2, 1], "further_charges_may_be_stable": true, "transition_levels": [{"charges": "+2/+1", "above_valence_band_eV": null, "below_conduction_band_eV": null}], "formation_energy_with_fermi_level_at_valence_band_top_eV": {"+2": -4.72, "+1": null}, "formation_energy_with_fermi_level_in_mid_gap_eV": -1.88, "growth_for_these_energies": {"favours_the_defect": "most", "chemical_potentials_from_elements_at_0_K_eV": {"W": -0.94, "Sn": 0.0}, "in_equilibrium_with": ["elemental Sn", "solid W₁₇O₄₇ from the Materials Project"]}, "unpaired_electrons": {"+2": 0, "+1": 1}}, "structure": {"cell": {"a": 4.76, "c": 3.201}, "sites": [["Sn", "2a", 0, 0, 0], ["O", "4f", 0.3059, 0.3059, 0]], "relaxed_in": "r²SCAN", "starting_structure": "a measured one from the Crystallography Open Database"}, "ground_state": {"method": "r²SCAN", "program": "our DFT code", "energy_above_hull_meV_per_atom": 0, "magnetic_order": "none"}, "notes_on_the_results": {"notes": ["Aligned by the mean electrostatic potential, HSE06's valence-band top lies 0.90 eV below r²SCAN's, and its conduction-band bottom 0.15 eV above r²SCAN's, whose gap is 1.80 eV with the supercell's settings. These values leave out spin–orbit coupling, which hardly changes the ground state's gap. Unless it is said below, a deep level stays put while those edges move, so its depth changes by that edge's shift.", "The formation energies and levels are from single points in our DFT code with r²SCAN, at the same k-point, on the structures that VASP relaxed: the perfect cell's and the defect's at charges of +2, +1 and 0, and also as the trapped electron distorts it. The elements' energies are our DFT code's too, as the chemical potentials are. The structures, the spins, the orbitals that decide which states count, the band masses, the changes in the larger supercell and the relaxation that follows a capture are VASP's. So are r²SCAN's own gap and band edges above.", "With r²SCAN, VASP also relaxed the states that are stable or nearly so in a larger supercell, of 144 atoms whose images lie 13.5 Å apart, and corrected them likewise. That changed their energies by +0.12 eV at +2 and −0.01 eV at +1 with the electron trapped. The results include those changes, while the structures, the relaxation that follows a capture and any other state's energy are the first cell's. Counting from the valence-band top, the first cell alone gave (+2/+1) at 1.80 eV; (+1/0) not settled. Not all of that is settled. A still larger cell might move (+2/+1) and the formation energy by up to as much again, either way.", "It isn't known whether the defect can turn negative.", "At a charge of +2, it has 6 O at 1.92 to 1.96 Å, where Sn had 6 O at 2.06 Å. At a charge of +1 the defect has the localised electron. 73% of its orbital is on one W. The W's 6 bonds to O, of 1.92 to 1.96 Å, lengthen by between 0.00 and 0.07 Å.", "The following capture's numbers are only for information, and aren't settled, since the energy of one of its two charges isn't. At a charge of +1 the defect can capture a hole from the valence-band top, which frees 1.68 eV. The atoms then move, by 1.2 amu^½ Å in mass-weighted distance, and give 0.75 eV to phonons, so the emission peaks at 0.93 eV. Of that relaxation, 0.34 eV is the correction for the cell's size, mostly for the ions' polarisation beyond it. The motion and its forces are only those within the cell. By the forces that set off that motion, the phonons' mean energy is 78 meV, and so the Huang–Rhys factor is 9.7. That makes the band 0.57 eV wide at half its height in the cold, and 0.60 eV at 300 K. The two states' parabolas cross 0.29 eV up, which is the classical barrier to capture without light. Any error in HSE06's gap passes into these energies.", "These further numbers aren't settled. By r²SCAN's own states, at +2, +1 and 0, without the trapped one, (+1/0) lies 0.92 eV inside the conduction band.", "At a charge of +1 the electron settles deeply on W, whose empty d levels r²SCAN may put far too low, so that charge's energy and levels aren't settled. Whether a charge more negative than +1 is stable isn't known, since that turns on an energy that this method can't give.", "These numbers aren't settled, and are only for information. With the Fermi level at the valence-band top, the formation energy came out at −3.05 eV at a charge of +1 and −0.23 eV or less at 0. A bound isn't a run's energy, but that of the next charge with a weakly bound carrier added. A localised carrier's energy is from an orbital of the distorted cell without it, and moves with its band edge from r²SCAN to HSE06. Counted from the valence-band top, the runs put the level (+2/+1) at 1.68 eV.", "O₂ is taken as no richer than at 1000 K and 1 bar, and all else is at 0 K. With the Fermi level less than 2.36 eV above the valence-band top its energy is below zero, so it would form until it had pushed the Fermi level back."]}, "run_times": {"this_property": ["Our DFT code, r²SCAN single point, 6 runs: from 2 s (6 atoms, 175 k-points) to 55 s (72 atoms, 1 k-point, spin-polarised, charged cell) on 4 vCPUs, summing to 3.0 min.", "Our DFT code, HSE06 single point (6 atoms, 175 k-points): 9 s on 16 vCPUs (AMD EPYC).", "Our DFT code, r²SCAN single point with band energies, 2 runs (6 atoms, 250 k-points): 5 s (bands at 4 k-points) and 15 s (bands at 22 k-points) on 4 vCPUs.", "Our DFT code, r²SCAN DFPT Γ-point phonons, permittivity and Born charges with their ground state (6 atoms, 192 k-points, further k-points of its own for the field's response): 4 s on one H100 GPU.", "pydefect, finite-size charge corrections, 16 runs: 2 to 6 s each on 4 vCPUs (AMD EPYC), summing to 56 s.", "Its runs, timed or not, include those on the perfect crystal, and any on an element, but not those behind its hull of competing phases."]}}